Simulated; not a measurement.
{"formula": "Ba2Mg4AuGe3", "space_group": "P-4m2", "property": "relaxed structure and formation energy", "method": {"name": "r²SCAN", "program": "dft", "known_error": "On alloys and other crystals with few anions or none in our tests, it missed measured formation enthalpies by 0.05 eV per atom and volumes by 1.5% on average. Its competing phases and elements may have used any of our builds. Put on one zero, their energies agreed within 0.13 meV per atom in nine of ten, but about one magnetic run in fifty ended in another state."}, "notes": ["A learned potential took the relaxation's first steps, and DFT finished it. No distortion of lower symmetry was looked for, except any that an order of spins or orbitals brings, so the crystal may be unstable against one.", "The values with spin–orbit coupling rest on a further run, with no atom moved. All the others leave it out.", "The hull is built from a list of measured and predicted phases of these elements, in the same method. Most of those were relaxed by a learned potential and then loosely by DFT, which in a few left the potential's cell as it was.", "In our tests the cohesive energies of 22 transition metals missed by 0.4 eV per atom on average, and a compound carries its elements' errors in proportion.", "The states at the Fermi level are averaged over about 0.1 eV.", "A label such as Mg1 counts that element's sites, in the structure's order.", "The formation energy is relative to bcc Ba, hcp Mg, fcc Au and diamond Ge.", "Our list of phases has no other structure of this formula, so none was compared."], "structure": {"cell": {"a": 4.78, "c": 10.917}, "sites": [["Ba", "2g", 0, 0.5, 0.2564], ["Mg", "1a", 0, 0, 0], ["Mg", "1b", 0.5, 0.5, 0], ["Mg", "2g", 0, 0.5, 0.6188], ["Au", "1c", 0.5, 0.5, 0.5], ["Ge", "1d", 0, 0, 0.5], ["Ge", "2g", 0, 0.5, 0.8651]], "relaxed_in": "r²SCAN", "before_relaxation": {"source": "a calculated one from the Alexandria database", "space_group": "P-4m2", "cell": {"a": 4.765, "c": 11.178}, "sites": [["Ba", "2g", 0, 0.5, 0.2542], ["Mg", "1a", 0, 0, 0], ["Mg", "1b", 0.5, 0.5, 0], ["Mg", "2g", 0, 0.5, 0.6223], ["Au", "1c", 0.5, 0.5, 0.5], ["Ge", "1d", 0, 0, 0.5], ["Ge", "2g", 0, 0.5, 0.8649]]}}, "values": {"formation_energy_eV_per_atom": -0.555, "energy_above_hull_meV_per_atom": 38, "cohesive_energy_eV_per_atom": 3.15, "band_gap_eV": 0.0, "states_at_fermi_level_per_eV_per_atom": 0.23, "unenhanced_sommerfeld_coefficient_mJ_per_K2_per_mol_of_atoms": 0.55, "density_g_per_cm3": 5.24, "volume_Å3_per_atom": 24.94, "magnetic_order": "none", "formation_energy_with_spin_orbit_eV_per_atom": -0.554, "band_gap_with_spin_orbit_eV": 0.0, "states_at_fermi_level_with_spin_orbit_per_eV_per_atom": 0.24, "dimensions_of_bonding": 3, "is_polar": false, "nearest_neighbours_Å": {"Mg–Ge": 2.69, "Mg–Au": 2.72, "Ba–Au": 3.58}, "neighbours": {"Ba": "2 Au at 3.58 Å, 6 Ge (2 at 3.58 and 4 at 3.63 Å) and 8 Mg (4 at 3.64 and 4 at 3.68 Å) [1 more Ge at 4.27 Å]", "Mg1 and Mg2": "4 Ge at 2.81 Å, 4 Mg at 3.38 Å and 4 Ba at 3.68 Å", "Mg3": "3 Ge (1 at 2.69 and 2 at 2.72 Å), 2 Au at 2.72 Å and 4 Ba at 3.64 Å", "Au": "4 Mg at 2.72 Å, 4 Ge at 3.38 Å and 4 Ba at 3.58 Å", "Ge1": "4 Mg at 2.72 Å, 4 Au at 3.38 Å and 4 Ba at 3.58 Å", "Ge2": "5 Mg (1 at 2.69 and 4 at 2.81 Å) and 4 Ba at 3.63 Å [1 more Ba at 4.27 Å]"}, "lowest_mixture_of_other_formulas": [{"formula": "BaMg2Ge2", "space_group": "I4/mmm", "share_of_atoms": 0.5, "formation_energy_eV_per_atom": -0.556, "structure_is_from": "the Materials Project"}, {"formula": "BaMgGe", "space_group": "P4/nmm", "share_of_atoms": 0.3, "formation_energy_eV_per_atom": -0.643, "structure_is_from": "the Materials Project"}, {"formula": "MgAu", "space_group": "Pm-3m", "share_of_atoms": 0.2, "formation_energy_eV_per_atom": -0.61, "structure_is_from": "the Materials Project"}], "energy_above_that_mixture_meV_per_atom": 38}, "notes_on_the_results": {"notes": ["No moments survive from a start with parallel spins."]}, "run_times": {"relaxation_and_ground_state": ["The learned potential PET-MAD, first guess at the structure, which DFT may not use (10 atoms): 9 s on 4 vCPUs (AMD EPYC).", "r²SCAN single point, 4 runs (10 atoms): from 11 s (128 k-points, light settings) to 22 s (384 k-points) on 4 vCPUs (AMD EPYC), summing to 64 s.", "r²SCAN relaxation (10 atoms, 144 k-points, 4 steps): 22 s on 4 vCPUs (AMD EPYC).", "r²SCAN relaxation (10 atoms, 384 k-points, 4 steps): 21 s on 16 vCPUs (AMD EPYC).", "r²SCAN single point with band energies (10 atoms, 192 k-points, bands at 101 k-points): 15 s on 16 vCPUs (AMD EPYC).", "r²SCAN single point with density of states (10 atoms, 72 k-points, 576-point k-mesh for the density of states): 28 s on 4 vCPUs (AMD EPYC).", "r²SCAN+SOC single point with density of states (10 atoms, 72 k-points, 576-point k-mesh for the density of states): 31 s on 16 vCPUs (AMD EPYC).", "Together these used 26 vCPU-minutes."]}}